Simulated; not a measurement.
{"formula": "P", "space_group": "P-3m1", "property": "band gap under pressure", "method": {"name": "r²SCAN+rVV10, from cells of slightly less and more volume with the shape and atoms relaxed, at 0 K", "program": "dft", "known_error": "In our tests of r²SCAN on nine mostly stiff crystals without moments, the gap's dE/d ln V was on average 1.0 eV from the measured one and its dE/dP 7 meV per GPa, though a soft crystal's error per GPa can be many times that."}, "notes": ["Its molecules, chains or layers are only weakly bound to one another, so the modulus, and any slope per GPa, is rough."], "caution": "The crystal's structure or ground state is in some doubt; see the notes after the results.", "values": {"gap_slope_with_pressure_meV_per_GPa": -504, "gap_slope_with_log_volume_eV": 8.82, "least_direct_gap_slope_with_log_volume_eV": 1.51, "hydrostatic_bulk_modulus_GPa": 17.5}, "measured": ["Measured on P (black, Cmce): bulk modulus 30.4 GPa (298 K, isothermal).", "Measured on P (black, Cmce): bulk modulus 30 GPa."], "structure": {"cell": {"a": 3.27, "c": 4.658}, "sites": [["P", "2d", "1/3", "2/3", 0.1317]], "relaxed_in": "r²SCAN+rVV10", "starting_structure": "a calculated one from the Alexandria database"}, "ground_state": {"method": "r²SCAN+rVV10", "program": "dft", "energy_above_hull_meV_per_atom": 53, "band_gap_eV": 0.32, "magnetic_order": "none"}, "notes_on_the_results": {"notes": ["With 1% less and more volume (steps of 0.01 in ln V), and the shape and atoms relaxed, the pressure changes by +0.19 and −0.16 GPa, which is a bulk modulus of 17.5 GPa. Each 1% of volume changes a by 0.05% and c by 0.89%.", "The r²SCAN+rVV10 gap changes by −90 meV when squeezed and by +87 meV when stretched, so dE/d ln V is 8.82 eV and dE/dP is −503.5 meV per GPa.", "The least direct gap changes by −15 meV when squeezed and by +16 meV when stretched, so its dE/d ln V is 1.51 eV and its dE/dP is −86.3 meV per GPa.", "The remaining notes are on the crystal's structure and ground state.", "The crystal's relaxation began in space group C2/m with 2 atoms in the primitive cell, and ended within 0.03 Å of the higher symmetry of space group P-3m1.", "The crystal lies 53 meV per atom above another structure of this formula, in space group P2/c.", "In r²SCAN+rVV10, a gap as narrow as this crystal's is often half the real one, or less."]}, "run_times": {"this_property": ["r²SCAN+rVV10 relaxation in a fixed cell, 7 runs (2 atoms, 972 k-points): from 7 s (1 step) to 12 s (4 steps) on 4 vCPUs (AMD EPYC), summing to 70 s.", "r²SCAN+rVV10 single point with band energies, 3 runs (2 atoms): from 7 s (600 k-points, bands at 140 k-points) to 8 s (480 k-points, bands at 141 k-points) on 4 vCPUs (AMD EPYC), summing to 22 s.", "Together these used 6.1 vCPU-minutes."]}}